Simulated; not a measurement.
{"title": "Selective deposition: binding and first reactions of AlMe₃ [trimethylaluminium] on amorphous SiO₂ with 4.1 OH per nm²", "notation": "A star marks what is bound to the surface. Me is methyl.", "series": [{"series": "Selective deposition: AlMe₃ [trimethylaluminium] on each surface", "what_changes": "the surface"}, {"series": "Selective deposition: each precursor on amorphous SiO₂ with 4.1 OH per nm²", "what_changes": "the precursor"}], "method": {"slab": "The slab was cut from a glass that the learned potential PET-MAD-S 1.6 quenched from the melt, and that r²SCAN+rVV10 relaxed to zero stress. Its lower part is held, and the cut bonds there are capped with H or OH. That potential chose which silanols to condense, and annealed the top, and r²SCAN+rVV10 then chose among several forms. For this record DFT relaxed all but the 34 held atoms of the slab's 101 (Si₂₉H₁₂O₆₀), in a periodic cell of 12.05 by 12.04 Å at 91° (1.45 nm²) that is 30 Å high.", "dft": "Plane-wave PAW DFT, with a cutoff of 540 eV (around which the plane waves fade out), the Γ point alone, Gaussian smearing of 0.01 eV and a dipole correction. Each gas is one molecule in a box, at the same cutoff. Structures were converged on r²SCAN+rVV10's own forces, to 0.03 eV/Å unless a doubt says otherwise, by our optimiser, in which a learned potential only chooses the next point. Each energy is then a single point with a search for lower electronic states, magnetic ones included. The values in HSE06-D3(BJ), optB88-vdW, rev-vdW-DF2 and ωB97M-V are such single points on r²SCAN+rVV10's structures, and not those methods' own minima or saddles.", "search_for_poses": "Poses of the whole molecule were proposed by the learned potential PET-MAD-S 1.6.0 and another learned potential, from 240 starts and by brief heating. DFT relaxed 6 of the lowest. The bound state is the lowest that stayed whole, of those and of the reactions' own starts, and a lower one may exist.", "search_for_reactions": "The sorts of reaction were chosen by rule, from the molecule's groups and the face's sites. Each was searched with the potential PET-MAD (PET-MAD-S 1.6, learned from r²SCAN without spin), with D3(BJ) added, from many docked starts at a few sites of each kind and from the lowest poses, by climbing from half-made bonds and by driving them. A second search with a learned potential proposed further paths. DFT followed the likeliest paths of the likeliest sorts, going by their tops and by how firmly their products are held. A product is its own path's, and a lower one may lie at another site. A saddle has a negative curvature in DFT, and was followed down on both sides. No barrier was searched for between the gas, the bound state and a path's own start. A lower path, or another reaction altogether, may exist.", "warnings": "The optimiser's points go through the program's interface for dynamics, which can warn of a trajectory's energy whenever the search jumps to an unrelated structure. A real change of electronic state at a given structure shows against its single point, and is then listed as a doubt.", "states": "All of these are r²SCAN+rVV10's, unless a key names another method. An atom's number is its place in the cell, and a bonded neighbour is any atom within about 1.3 times the sum of the covalent radii, which at a saddle can be a mere contact. Energies count from the surface before the step, with any arriving gas far away. An imaginary wavenumber is from DFT's curvature along a direction that the optimiser's model gave, so its size is a lower limit. A slab's gap and edges are those of the whole thin slab at its k-points, surface states and underside included, so they aren't the material's own. Where a molecule has no bound empty level, its LUMO is a state of its box. The dipole is the whole cell's, and is positive where its positive end is on top. Lists of vibrations hold the other atoms still, and so can give a smaller imaginary one. Positions are those of the molecule and the atoms that hold it, with the vacuum along +z."}, "known_errors": ["This method's transition states missed our check against measurements: r²SCAN+rVV10 put 18 of 19, mostly of small molecules on silicon and metals, lower against the gas than experiments do, and was off by 0.38 eV on average (76% of their mean size, or 3.7 decades in a rate at 250 °C), and rev-vdW-DF2 by 0.30 eV (59%). A second check judged r²SCAN+rVV10's mean errors by pass marks that we fixed beforehand. Its measurements are mostly of small molecules, and its desorptions mostly of weakly bound ones, near 200 K. The 55 free-energy barriers to desorption from metals were 22% off, mostly too high, which passes, but is no better than guessing one value for all (rev-vdW-DF2 was 30% off, mostly too low, and misses). Without Au and Ag r²SCAN+rVV10's error is 32%, which would miss. The 31 on bare oxides and graphite were 18% off, which passes (rev-vdW-DF2 was 29% off, and misses). The 20 prefactors of desorption were 1.5 decades off, mostly too high, which only just passes, but is no better than guessing one value for all. The 16 free-energy barriers to a first reaction on metals were 26% off, mostly too low, which misses (rev-vdW-DF2 was 26% off, mostly too low, and misses). The 14 free-energy barriers to a layer's decomposition on metals were 51% off, mostly too high, which misses, and is no better than guessing one value for all (rev-vdW-DF2 was 50% off, and misses). The worst was four times too high, in a perfect layer that left its fragments no free site, and 3 more layers gave no value. The 10 chances that a precursor reacts at a collision were 4.2 decades off, too high in 8, which misses, and is no better than guessing one value for all (rev-vdW-DF2 was 4.0 decades off, too high in 8, and misses). About half of those references are our estimates from the dose that saturates a face, whereas the calculation is for its best site. The 12 chances that H₂ or CH₄ reacts at a collision with a metal were 1.6 decades off, too high in 12, which passes (rev-vdW-DF2 was 1.0 decades off, too high in 10, and passes). The 43 full layers' densities were 27% off, which misses. On metals the outcome was right for 42 of 43 molecules that react on heating, and 18 of 27 that leave whole, which misses. Another 5 of its slowest cases hadn't ended. No rate was checked for a precursor of Mo, Ru or Hf, on a native oxide, or for any precursor on a layer.", "In r²SCAN+rVV10, 39 bound states moved by 0.02 eV on average (1% of the binding), and by 0.2 eV at most. The tops of 34 fastest reactions moved by 0.11 eV (11% of the barrier): four were lower by 0.1 to 0.5 eV, and three were higher, the worst by 0.8 and 1.2 eV. Once a slower reaction's top fell by 0.5 eV, which made it the fastest. Both searches share their potentials and their rules for sites, so they can miss the same path.", "Outside the rates, energies are electronic ones, extrapolated to no smearing, with no zero-point, thermal or entropy terms and no spin–orbit coupling. They hold for this slab and coverage, and the slab's size wasn't varied for this case.", "The face is one ideal slab, without steps, defects or impurities other than any that its description names, and it carries one such molecule in each cell.", "These are calculated steps on ideal slabs, and no forecast of whether or where a film grows, even where the methods agree. A rule that we built on such steps called 22 of 50 published cases of selective deposition rightly (44%), where always saying “no selectivity” gets 25.", "The SiO₂ slab isn't in its lowest form. The values here count from the slab as it was prepared, unless they say otherwise."], "doubts": ["This is one patch of 1.5 nm² of one glass, whose sites differ from each other and from other patches'. It has strained small rings, and hollows about 5 Å deep."], "binding": {"value": {"quantity": "adsorption energy, which is negative where it binds. With its sign turned it's the barrier to desorption, if none lies in the way of adsorption", "eV": {"r²SCAN+rVV10": -1.15, "HSE06-D3(BJ)": -1.1, "optB88-vdW": -1.08, "rev-vdW-DF2": -0.95, "ωB97M-V": -1.09}, "agreement": "The slab's 5 methods with dispersion agree on the sign, and span 0.20 eV, or 17% of r²SCAN+rVV10's value."}, "relaxed_poses_above_the_lowest_in_r²SCAN+rVV10_eV": "0.00 (it reacted), 0.00 (it reacted), 0.88, 0.88, 0.88, 0.93. These are the relaxations' own energies, before any search for a lower magnetic state.", "held_by": "1 bond between its Al and the face's O", "shortest_distances_Å": {"its Al to the face's O": 1.99}, "states": {"the surface alone": {"bonded_neighbours_Å": {"Si74": "O98 1.59, O77 1.61, O78 1.64, O63 1.65", "O98": "H99 0.98, Si74 1.59"}, "bader_charges_e": {"Si74": 3.35, "O98": -1.49}, "gap_eV": {"r²SCAN+rVV10": 6.22, "HSE06-D3(BJ)": 7.34}, "band_edges_from_the_vacuum_eV": {"r²SCAN+rVV10": {"highest_filled": -8.15, "lowest_empty": -1.93}, "HSE06-D3(BJ)": {"highest_filled": -9.09, "lowest_empty": -1.75}}, "dipole_e_Å": -0.49}, "the free molecule": {"bonded_neighbours_Å": {"Al102": "C103 1.95, C107 1.95, C111 1.95"}, "bader_charges_e": {"Al102": 2.35}, "homo_lumo_gap_eV": {"r²SCAN+rVV10": 5.74, "HSE06-D3(BJ)": 6.4}}, "the bound molecule": {"bonded_neighbours_Å": {"Si74": "O77 1.60, O78 1.62, O98 1.63, O63 1.64", "O98": "H99 1.01, Si74 1.63, Al102 1.99", "Al102": "C103 1.96, C107 1.97, C111 2.01, O98 1.99"}, "bader_charges_e": {"Si74": 3.35, "O98": -1.57, "Al102": 2.41, "sum over the atoms from the gas": 0.03}, "gap_eV": {"r²SCAN+rVV10": 3.83, "HSE06-D3(BJ)": 4.66}, "dipole_e_Å": -0.9}}, "vibrations": {"method": "r²SCAN+rVV10, harmonic, with imaginary wavenumbers written as negative", "moving_atoms": "C3H10AlO", "zero_point_energy_less_the_reactants_eV": 0.07, "wavenumbers_per_cm": [3073, 3072, 3064, 3063, 3055, 3035, 2995, 2993, 2964, 2921, 1489, 1467, 1453, 1451, 1447, 1443, 1268, 1216, 1214, 1176, 916, 768, 724, 717, 697, 633, 611, 583, 577, 547, 516, 453, 308, 289, 225, 176, 167, 151, 142, 122, 120, 107, 69, 45, 33]}, "positions_Å": "O63 7.14 2.78 13.51; Si74 7.41 1.83 14.82; O77 6.24 0.74 14.93; O78 8.78 0.96 14.82; O98 7.35 2.82 16.12; H99 7.60 3.78 15.90; Al102 7.96 2.39 17.96; C103 6.87 3.64 19.01; H104 7.14 3.63 20.07; H105 5.80 3.42 18.96; H106 7.00 4.68 18.67; C107 7.59 0.46 18.04; H108 6.53 0.22 17.86; H109 7.81 0.08 19.05; H110 8.18 -0.15 17.35; C111 9.89 2.88 17.79; H112 10.22 3.01 16.75; H113 10.14 3.81 18.30; H114 10.54 2.11 18.25"}, "reactions": [{"sort": "exchange of its Me with the face's O–H", "equation": "O–H* + AlMe₃ → O–AlMe₂* + CH₄", "reacting_bonds": {"where_the_path's_search_began": "at an OH bonded to one Si, with that group's own hydrogen, from a start that also touches an OH bonded to one Si", "bonds_to_form": ["H97–C107", "Al102–O96"], "bonds_to_break": ["O96–H97", "Al102–C107"], "pairs_that_the_search_drew_together": ["Al102–O94"]}, "outcome": "One saddle was found on the path. The product has a lower form, which DFT relaxed from another start, and the way to it wasn't calculated.", "values": [{"quantity": "barrier, from the bound molecule to the highest saddle", "eV": {"r²SCAN+rVV10": 0.24, "HSE06-D3(BJ)": 0.22, "optB88-vdW": 0.15, "rev-vdW-DF2": 0.16, "ωB97M-V": 0.37}, "agreement": "The slab's 5 methods with dispersion span 0.22 eV, or 92% of r²SCAN+rVV10's value."}, {"quantity": "energy of the highest saddle, from the reactants apart", "eV": {"r²SCAN+rVV10": -0.91, "HSE06-D3(BJ)": -0.88, "optB88-vdW": -0.94, "rev-vdW-DF2": -0.79, "ωB97M-V": -0.72}, "agreement": "The slab's 5 methods with dispersion agree on the sign, and span 0.22 eV, or 24% of r²SCAN+rVV10's value."}, {"quantity": "reaction energy with all the products on the surface, from the reactants apart", "eV": {"r²SCAN+rVV10": -2.64, "HSE06-D3(BJ)": -2.68, "optB88-vdW": -2.78, "rev-vdW-DF2": -2.53, "ωB97M-V": -2.61}, "agreement": "The slab's 5 methods with dispersion agree on the sign, and span 0.25 eV, or 9% of r²SCAN+rVV10's value."}, {"quantity": "reaction energy with the by-product in the gas, from the reactants apart", "eV": {"r²SCAN+rVV10": -2.43, "HSE06-D3(BJ)": -2.44, "optB88-vdW": -2.48, "rev-vdW-DF2": -2.33, "ωB97M-V": -2.39}, "agreement": "The slab's 5 methods with dispersion agree on the sign, and span 0.15 eV, or 6% of r²SCAN+rVV10's value."}, {"quantity": "the same, with the product in its settled form", "eV": {"r²SCAN+rVV10": -2.74, "HSE06-D3(BJ)": -2.66, "optB88-vdW": -2.68, "rev-vdW-DF2": -2.54, "ωB97M-V": -2.68}, "agreement": "The slab's 5 methods with dispersion agree on the sign, and span 0.20 eV, or 7% of r²SCAN+rVV10's value."}, {"quantity": "desorption energy of the by-product, which includes the surface's relaxation afterwards, with no barrier searched for", "eV": {"r²SCAN+rVV10": 0.21, "HSE06-D3(BJ)": 0.24, "optB88-vdW": 0.3, "rev-vdW-DF2": 0.2, "ωB97M-V": 0.22}, "agreement": "The slab's 5 methods with dispersion agree on the sign, and span 0.10 eV, or 48% of r²SCAN+rVV10's value."}], "notes": ["Where two minima follow each other on the path, the saddle between them wasn't located. They can differ in conformation or in bonding."], "states": [{"state": "the path's start", "is": "a minimum", "energy_eV": -1.0, "lengths_Å": {"H97–C107": 1.83, "Al102–O96": 3.11, "O96–H97": 1.01, "Al102–C107": 2.02, "Al102–O94": 2.02}, "bonded_neighbours_Å": {"O94": "H95 0.99, Si72 1.65, Al102 2.02", "O96": "H97 1.01, Si72 1.62", "H97": "O96 1.01", "Al102": "C111 1.96, C103 1.97, C107 2.02, O94 2.02", "C107": "H110 1.09, H108 1.10, H109 1.10, Al102 2.02"}, "bader_charges_e": {"O94": -1.56, "O96": -1.49, "H97": 0.62, "Al102": 2.41, "C107": -0.73, "sum over the atoms from the gas": 0.09}, "gap_eV": {"r²SCAN+rVV10": 4.22, "HSE06-D3(BJ)": 5.05}, "dipole_e_Å": -0.66}, {"state": "the saddle", "is": "a saddle", "energy_eV": -0.91, "lengths_Å": {"H97–C107": 1.46, "Al102–O96": 2.98, "O96–H97": 1.19, "Al102–C107": 2.09, "Al102–O94": 1.94}, "angles_deg": {"O96–H97–C107": 170, "Al102–C107–H97": 73, "H97–O96–Al102": 38, "C107–Al102–O96": 60}, "imaginary_wavenumber_per_cm": 798, "bonded_neighbours_Å": {"O94": "H95 0.99, Si72 1.67, Al102 1.94", "O96": "H97 1.19, Si72 1.60", "H97": "O96 1.19", "Al102": "O94 1.94, C111 1.95, C103 1.95, C107 2.09", "C107": "H110 1.09, H108 1.09, H109 1.10, Al102 2.09"}, "bader_charges_e": {"O94": -1.56, "O96": -1.51, "H97": 0.5, "Al102": 2.42, "C107": -0.68}, "gap_eV": {"r²SCAN+rVV10": 4.61, "HSE06-D3(BJ)": 5.45}, "dipole_e_Å": -0.47}, {"state": "intermediate 1", "is": "a minimum", "energy_eV": -1.52, "lengths_Å": {"H97–C107": 1.1, "Al102–O96": 3.27, "O96–H97": 2.21, "Al102–C107": 2.59, "Al102–O94": 1.85}, "bonded_neighbours_Å": {"O94": "H95 0.99, Si72 1.73, Al102 1.85", "O96": "Si72 1.55", "H97": "C107 1.10", "Al102": "O94 1.85, C103 1.93, C111 1.93", "C107": "H110 1.09, H108 1.09, H109 1.09, H97 1.10"}, "bader_charges_e": {"O94": -1.56, "O96": -1.58, "H97": -0.01, "Al102": 2.4, "C107": -0.1}, "gap_eV": {"r²SCAN+rVV10": 5.49, "HSE06-D3(BJ)": 6.34}, "dipole_e_Å": -0.22}, {"state": "the path's end", "is": "a minimum", "energy_eV": -2.64, "lengths_Å": {"H97–C107": 1.09, "Al102–O96": 1.83, "O96–H97": 3.88, "Al102–C107": 4.73, "Al102–O94": 1.97}, "bonded_neighbours_Å": {"O94": "H95 0.99, Si72 1.68, Al102 1.97", "O96": "Si72 1.60, Al102 1.83", "H97": "C107 1.09", "Al102": "O96 1.83, O94 1.97, C111 1.94, C103 1.95, Si72 2.61", "C107": "H108 1.09, H97 1.09, H110 1.09, H109 1.09"}, "bader_charges_e": {"O94": -1.56, "O96": -1.65, "H97": 0.0, "Al102": 2.45, "C107": 0.01}, "gap_eV": {"r²SCAN+rVV10": 4.46, "HSE06-D3(BJ)": 5.3}, "dipole_e_Å": -0.58, "other_bonds_since_the_reactants": "Si72–Al102 formed"}, {"state": "the surface after the step", "is": "a minimum", "lengths_Å": {"Al102–O96": 1.83, "Al102–O94": 1.97}, "bonded_neighbours_Å": {"O94": "H95 0.99, Si72 1.68, Al102 1.97", "O96": "Si72 1.59, Al102 1.83", "Al102": "O96 1.83, O94 1.97, C111 1.94, C103 1.95, Si72 2.61"}, "bader_charges_e": {"O94": -1.56, "O96": -1.65, "Al102": 2.45}, "gap_eV": {"r²SCAN+rVV10": 4.48, "HSE06-D3(BJ)": 5.32}, "band_edges_from_the_vacuum_eV": {"r²SCAN+rVV10": {"highest_filled": -6.5, "lowest_empty": -2.02}, "HSE06-D3(BJ)": {"highest_filled": -7.13, "lowest_empty": -1.81}}, "dipole_e_Å": -0.56, "other_bonds_since_the_reactants": "Si72–Al102 formed"}, {"state": "the leaving gas", "is": "a molecule of CH₄", "lengths_Å": {"H97–C107": 1.09}, "bonded_neighbours_Å": {"H97": "C107 1.09", "C107": "H97 1.09, H110 1.09, H109 1.09, H108 1.09"}, "bader_charges_e": {"H97": -0.01, "C107": 0.02}, "homo_lumo_gap_eV": {"r²SCAN+rVV10": 9.73, "HSE06-D3(BJ)": 10.18}}, {"state": "the settled product", "bonded_neighbours_Å": {"O94": "H95 0.97, Si72 1.59", "O96": "H99 0.98, Si72 1.65, Al102 1.93", "Al102": "O98 1.75, O96 1.93, C103 1.94, C111 1.97"}, "bader_charges_e": {"O94": -1.49, "O96": -1.54, "Al102": 2.47}, "gap_eV": {"r²SCAN+rVV10": 4.34, "HSE06-D3(BJ)": 5.2}, "dipole_e_Å": -0.65}], "vibrations_at_its_top": {"method": "r²SCAN+rVV10, harmonic, with imaginary wavenumbers written as negative", "moving_atoms": "C3H11AlO", "zero_point_energy_less_the_reactants_eV": -0.04, "wavenumbers_per_cm": [3216, 3115, 3107, 3078, 3070, 3070, 3057, 3006, 2999, 2981, 1571, 1460, 1448, 1443, 1442, 1437, 1373, 1257, 1240, 1227, 1226, 1199, 868, 741, 716, 714, 700, 669, 632, 595, 579, 563, 500, 465, 372, 278, 246, 194, 185, 163, 134, 126, 106, 99, 60, 46, 27, -750]}, "positions_Å": {"the saddle": "Si72 8.26 6.52 14.72; O94 7.14 7.60 15.33; H95 7.13 8.57 15.12; O96 8.20 5.33 15.78; H97 7.48 5.60 16.68; Al102 5.73 6.85 16.44; C103 4.79 5.66 15.22; H104 4.36 6.20 14.37; H105 3.96 5.14 15.71; H106 5.43 4.87 14.80; C107 6.76 5.81 17.93; H108 7.23 4.85 18.14; H109 5.75 5.67 18.33; H110 7.25 6.56 18.56; C111 4.93 8.37 17.37; H112 5.69 9.07 17.74; H113 4.24 8.95 16.76; H114 4.37 8.03 18.24", "the surface after the step": "Si72 8.18 6.39 14.75; O94 7.28 7.70 15.28; H95 7.25 8.65 15.04; O96 7.46 5.38 15.76; Al102 6.29 6.56 16.53; C103 4.47 6.36 15.87; H104 3.85 7.24 16.08; H105 3.96 5.51 16.33; H106 4.43 6.20 14.78; C111 6.73 7.07 18.36; H112 7.80 7.19 18.50; H113 6.24 8.01 18.64; H114 6.39 6.32 19.08"}}, {"sort": "a reaction in which the face's Si–O bond parts", "equation": "AlMe₃ → AlC₂H₆* + CH₃*", "reacting_bonds": {"where_the_path's_search_began": "as in a pose that reacted while it was relaxed", "bonds_to_form": ["C111–Si57"], "bonds_to_break": ["Si57–O66"], "pairs_that_the_search_drew_together": ["Al102–O66"], "bonds_free_to_break_or_stay": ["Al102–C111"]}, "outcome": "Two saddles were found on the path.", "values": [{"quantity": "barrier, from the bound molecule to the highest saddle", "eV": {"r²SCAN+rVV10": 2.69, "HSE06-D3(BJ)": 2.78, "optB88-vdW": 2.67, "rev-vdW-DF2": 2.69, "ωB97M-V": 2.64}, "agreement": "The slab's 5 methods with dispersion span 0.14 eV, or 5% of r²SCAN+rVV10's value."}, {"quantity": "energy of the highest saddle, from the reactants apart", "eV": {"r²SCAN+rVV10": 1.54, "HSE06-D3(BJ)": 1.68, "optB88-vdW": 1.59, "rev-vdW-DF2": 1.74, "ωB97M-V": 1.55}, "agreement": "The slab's 5 methods with dispersion agree on the sign, and span 0.20 eV, or 13% of r²SCAN+rVV10's value."}, {"quantity": "reaction energy with all the products on the surface, from the reactants apart", "eV": {"r²SCAN+rVV10": -2.67, "HSE06-D3(BJ)": -2.66, "optB88-vdW": -2.67, "rev-vdW-DF2": -2.45, "ωB97M-V": -2.67}, "agreement": "The slab's 5 methods with dispersion agree on the sign, and span 0.22 eV, or 8% of r²SCAN+rVV10's value."}], "states": [{"state": "saddle 2", "is": "a saddle", "energy_eV": 1.54, "lengths_Å": {"C111–Si57": 1.95, "Si57–O66": 1.91, "Al102–O66": 2.78, "Al102–C111": 2.62}, "angles_deg": {"O66–Si57–C111": 77, "Al102–C111–Si57": 113}, "imaginary_wavenumber_per_cm": 124, "bonded_neighbours_Å": {"Si57": "O54 1.66, O39 1.68, O64 1.77, O66 1.91, C111 1.95", "O66": "Si71 1.60, Si57 1.91", "Al102": "O90 1.87, C107 1.94, C103 1.95", "C111": "H113 1.09, H114 1.09, H112 1.11, Si57 1.95"}, "bader_charges_e": {"Si57": 3.26, "O66": -1.65, "Al102": 2.41, "C111": -0.7, "sum over the atoms from the gas": 0.17}, "gap_eV": {"r²SCAN+rVV10": 5.22, "HSE06-D3(BJ)": 6.09}, "dipole_e_Å": 0.06, "other_bonds_since_the_reactants": "O90–Al102 formed"}, {"state": "the path's end", "is": "a minimum", "energy_eV": -2.67, "lengths_Å": {"C111–Si57": 1.82, "Si57–O66": 4.51, "Al102–O66": 1.76, "Al102–C111": 3.55}, "bonded_neighbours_Å": {"Si57": "O54 1.63, O39 1.64, O64 1.64, C111 1.82", "O66": "Si71 1.58, Al102 1.76", "Al102": "O66 1.76, O90 1.97, C103 1.96, C107 1.96", "C111": "H114 1.08, H113 1.09, H112 1.09, Si57 1.82"}, "bader_charges_e": {"Si57": 3.25, "O66": -1.69, "Al102": 2.47, "C111": -0.82, "sum over the atoms from the gas": 0.19}, "gap_eV": {"r²SCAN+rVV10": 4.69, "HSE06-D3(BJ)": 5.53}, "dipole_e_Å": -0.4, "other_bonds_since_the_reactants": "O90–Al102 formed"}]}], "rates": {"about": "Rates are by transition-state theory, from each named method's energies on r²SCAN+rVV10's structures, with a value for each temperature. The spread is the range of the methods' logarithms. rev-vdW-DF2 and optB88-vdW are close kin, so their agreement shows little. Gases are ideal, with their translation, rigid rotation, symmetry number and spin. Calculated vibrations are r²SCAN+rVV10's harmonic ones, of the whole molecule and of the surface's light atoms that it engages. A small imaginary one counts as real, and any under 50 cm⁻¹ is raised to that. Estimated vibrations come from a rule of ours, which turns a gas's rigid motions into soft vibrations and is fitted to calculated ones, so their prefactors are only typical ones. On 919 calculated states, most of them outside that fit, it misses the free energy's thermal part by 12% on average (about 13-fold in a rate at 280 °C), and by far more with bulky ligands, so it's shifted to match a like calculated state where there is one. Every site is taken to cover 0.2 nm², to match the calculated one, to ignore its neighbours and to trap each molecule that strikes it while it's empty. Desorption follows from that by detailed balance. “At once” marks a constant over kT/h, about 10¹³ s⁻¹, where this theory fails and no spread is given. A reaction's rate is how fast an unreacted site is converted for good, if that were its only reaction. A product can fall back until its by-product leaves, or until a further step uses it up, which is assumed to take a second. Only the time that a site spends unreacted is counted, so a rate can exceed that step's. The rate includes the wait for a molecule, so it can't exceed the collisions, and methods that all reach that limit may still differ on the barrier. Tunnelling, other conformers and a weakly bound molecule's free gliding are left out, so the spread isn't the whole error. These are single steps on an ideal face, and not rates of growth.", "celsius": [150, 250, 350, 450], "gas_pressure_Pa": 10, "log10_collisions_with_a_site_per_second": [4.5, 4.4, 4.4, 4.4], "the_whole_molecule": {"vibrations": "calculated", "entropy_of_adsorption_J_per_mol_K_at_250_C_and_1_bar": -191, "desorption": {"log10_prefactor_per_second_at_250_C": 18.2, "arrhenius_activation_energy_eV_at_250_C": {"r²SCAN+rVV10": 1.05, "rev-vdW-DF2": 0.85, "optB88-vdW": 0.99, "HSE06-D3(BJ)": 1.01, "ωB97M-V": 0.99}, "log10_rate_constant_per_second": {"r²SCAN+rVV10": [5.7, 8.1, 9.7, 10.8], "rev-vdW-DF2": [8.0, 10.0, 11.3, 12.2], "optB88-vdW": [6.4, 8.7, 10.2, 11.3], "HSE06-D3(BJ)": [6.2, 8.5, 10.0, 11.1], "ωB97M-V": [6.4, 8.6, 10.2, 11.2], "spread": [2.3, 1.9, 1.6, 1.4]}}, "log10_share_of_sites_taken_if_it_did_not_react": {"r²SCAN+rVV10": [-1.2, -3.7, -5.3, -6.5], "rev-vdW-DF2": [-3.5, -5.5, -6.9, -7.9], "optB88-vdW": [-2.0, -4.3, -5.8, -6.9], "HSE06-D3(BJ)": [-1.7, -4.1, -5.7, -6.8], "ωB97M-V": [-1.9, -4.2, -5.8, -6.9], "spread": [2.3, 1.8, 1.6, 1.4]}}, "reactions": [{"equation": "O–H* + AlMe₃ → O–AlMe₂* + CH₄", "vibrations": "calculated", "over_its_transition_state_from_the_bound_molecule": {"log10_prefactor_per_second_at_250_C": 12.9, "arrhenius_activation_energy_eV_at_250_C": {"r²SCAN+rVV10": 0.14, "rev-vdW-DF2": 0.07, "optB88-vdW": 0.06, "HSE06-D3(BJ)": 0.13, "ωB97M-V": 0.28}, "log10_rate_constant_per_second": {"r²SCAN+rVV10": [11.2, 11.5, 11.8, 11.9], "rev-vdW-DF2": [12.1, 12.2, 12.4, 12.4], "optB88-vdW": [12.3, 12.4, 12.5, 12.5], "HSE06-D3(BJ)": [11.4, 11.7, 11.9, 12.0], "ωB97M-V": [9.6, 10.2, 10.6, 11.0], "spread": [2.7, 2.2, 1.9, 1.5]}}, "log10_reverse_rate_constant_per_second": {"r²SCAN+rVV10": [-8.6, -5.0, -2.5, -0.7], "rev-vdW-DF2": [-8.8, -5.1, -2.6, -0.8], "optB88-vdW": [-10.0, -6.1, -3.4, -1.5], "HSE06-D3(BJ)": [-9.5, -5.7, -3.1, -1.2], "ωB97M-V": [-10.6, -6.6, -3.8, -1.9], "spread": [2.0, 1.6, 1.3, 1.2]}, "desorption_of_its_by_product": {"log10_prefactor_per_second_at_250_C": 12.9, "arrhenius_activation_energy_eV_at_250_C": {"r²SCAN+rVV10": 0.1, "rev-vdW-DF2": 0.09, "optB88-vdW": 0.19, "HSE06-D3(BJ)": 0.13, "ωB97M-V": 0.11}, "log10_rate_constant_per_second": {"r²SCAN+rVV10": [11.7, 12.0, 12.1, 12.2], "rev-vdW-DF2": [11.8, 12.0, 12.1, 12.2], "optB88-vdW": [10.6, 11.1, 11.3, 11.5], "HSE06-D3(BJ)": [11.3, 11.6, 11.8, 11.9], "ωB97M-V": [11.5, 11.8, 12.0, 12.1], "spread": [1.2, 0.9, 0.8, 0.7]}}, "log10_chance_that_a_colliding_molecule_reacts_before_it_leaves": {"r²SCAN+rVV10": [0.0, 0.0, 0.0, 0.0], "rev-vdW-DF2": [0.0, 0.0, 0.0, -0.2], "optB88-vdW": [0.0, 0.0, 0.0, 0.0], "HSE06-D3(BJ)": [0.0, 0.0, 0.0, -0.1], "ωB97M-V": [0.0, 0.0, -0.1, -0.5], "spread": [0.0, 0.0, 0.1, 0.5]}, "log10_rate_per_site_per_second_if_it_were_the_only_reaction": {"r²SCAN+rVV10": [4.5, 4.4, 4.4, 4.3], "rev-vdW-DF2": [4.5, 4.4, 4.4, 4.2], "optB88-vdW": [4.5, 4.4, 4.4, 4.3], "HSE06-D3(BJ)": [4.5, 4.4, 4.4, 4.3], "ωB97M-V": [4.5, 4.4, 4.3, 3.9], "spread": [0.0, 0.0, 0.1, 0.4]}}, {"equation": "AlMe₃ → AlC₂H₆* + CH₃*", "vibrations": "calculated and estimated", "over_its_transition_state_from_the_bound_molecule": {"log10_prefactor_per_second_at_250_C": 12.9, "log10_rate_constant_per_second": {"r²SCAN+rVV10": [-18.7, -12.7, -8.6, -5.6], "rev-vdW-DF2": [-18.7, -12.7, -8.6, -5.6], "optB88-vdW": [-18.5, -12.5, -8.4, -5.4], "HSE06-D3(BJ)": [-19.7, -13.5, -9.3, -6.2], "ωB97M-V": [-18.1, -12.1, -8.1, -5.2], "spread": [1.6, 1.4, 1.2, 1.0]}}, "log10_rate_per_site_per_second_if_it_were_the_only_reaction": {"r²SCAN+rVV10": [-19.9, -16.3, -13.9, -12.1], "rev-vdW-DF2": [-22.3, -18.2, -15.5, -13.4], "optB88-vdW": [-20.4, -16.7, -14.2, -12.4], "HSE06-D3(BJ)": [-21.5, -17.6, -14.9, -13.0], "ωB97M-V": [-19.9, -16.3, -13.9, -12.1], "spread": [2.4, 1.9, 1.6, 1.3]}}]}, "run_times": ["placing of the adsorbate's starts, by geometry alone: 4 s on 4 vCPUs (AMD EPYC).", "relaxations with a learned potential, and not DFT, 2 runs (114 atoms): 1 to 54 s each on one shared H100.", "anneals by molecular dynamics, and relaxations with a learned potential, and not DFT, 3 runs (109 to 114 atoms): 28 to 50 s each on one shared H100.", "search for poses with the learned potential PET-MAD-S 1.6.0 and D3 (114 atoms): 1,165 s on 16 vCPUs (Intel Xeon).", "r²SCAN+rVV10 relaxation, with the learned potential PET-MAD choosing the steps, 14 runs (101 to 114 atoms): 36 to 106 s each on 16 vCPUs (AMD EPYC).", "r²SCAN+rVV10 single point, with a search for lower electronic states, 18 runs (101 to 114 atoms): 41 to 78 s each on 16 vCPUs (AMD EPYC, Intel Xeon).", "r²SCAN+rVV10 relaxation of a molecule in the DFT code, with the learned potential PET-MAD choosing the steps, 2 runs (5 to 13 atoms): 16 to 22 s each on 8 vCPUs (AMD EPYC).", "r²SCAN+rVV10 single point of a molecule in the DFT code, with a search for lower electronic states, 2 runs (5 to 13 atoms): 18 to 25 s each on 8 vCPUs (AMD EPYC).", "search for the step's paths with the learned potential PET-MAD and D3(BJ) (114 atoms): 4,772 s on 16 vCPUs (AMD EPYC).", "first guesses at the step's saddles with the learned potential PET-MAD and D3(BJ) (114 atoms): 650 s on 16 vCPUs (AMD EPYC).", "searches for saddles and their ends with a learned potential, and not DFT, 3 runs (114 atoms): 43 to 201 s each on one shared H100.", "turning groups about their bonds, with no energies: 2 s on 4 vCPUs (AMD EPYC).", "checks of the proposed structures with the learned potential PET-MAD and D3(BJ) (114 atoms): 291 s on 8 vCPUs (AMD EPYC).", "r²SCAN+rVV10 search for saddles and their ends in the DFT code, with the learned potential PET-MAD choosing the steps, 2 runs (114 atoms): 1,249 to 2,396 s each on 16 vCPUs (AMD EPYC).", "rev-vdW-DF2 single point of a molecule in the DFT code, with a search for lower electronic states, 2 runs (5 to 13 atoms): 12 to 20 s each on 8 vCPUs (AMD EPYC).", "optB88-vdW single point of a molecule in the DFT code, with a search for lower electronic states, 2 runs (5 to 13 atoms): 12 to 19 s each on 8 vCPUs (AMD EPYC).", "HSE06-D3(BJ) single point of a molecule in the DFT code, with a search for lower electronic states, 2 runs (5 to 13 atoms): 13 to 24 s each on 8 vCPUs (AMD EPYC).", "ωB97M-V single point of a molecule in the DFT code, with a search for lower electronic states, 2 runs (5 to 13 atoms): 35 to 57 s each on 8 vCPUs (AMD EPYC).", "rev-vdW-DF2 single point, with a search for lower electronic states, 3 runs (101 to 114 atoms): 30 to 40 s each on 16 vCPUs (AMD EPYC).", "optB88-vdW single point, with a search for lower electronic states, 3 runs (101 to 114 atoms): 28 to 54 s each on 16 vCPUs (AMD EPYC).", "HSE06-D3(BJ) single point, with a search for lower electronic states, 2 runs (101 to 114 atoms): 16 s each on one H200.", "ωB97M-V single point, with a search for lower electronic states, 2 runs (101 to 114 atoms): 29 to 32 s each on one H200.", "rev-vdW-DF2 single points on 5 structures in the DFT code, with a search for lower electronic states (114 atoms): 152 s on 16 vCPUs (AMD EPYC).", "optB88-vdW single points on 5 structures in the DFT code, with a search for lower electronic states (114 atoms): 170 s on 16 vCPUs (AMD EPYC).", "HSE06-D3(BJ) single points on 5 structures in the DFT code, with a search for lower electronic states (114 atoms): 89 s on one H200.", "ωB97M-V single points on 5 structures in the DFT code, with a search for lower electronic states (114 atoms): 130 s on one H200.", "rev-vdW-DF2 single points on 4 structures in the DFT code, with a search for lower electronic states (114 atoms): 154 s on 16 vCPUs (AMD EPYC).", "optB88-vdW single points on 4 structures in the DFT code, with a search for lower electronic states (114 atoms): 161 s on 16 vCPUs (AMD EPYC).", "HSE06-D3(BJ) single points on 4 structures in the DFT code, with a search for lower electronic states (114 atoms): 66 s on one H200.", "ωB97M-V single points on 4 structures in the DFT code, with a search for lower electronic states (114 atoms): 113 s on one H200.", "r²SCAN+rVV10 force constants by finite differences in the DFT code, 10 runs (101 to 114 atoms): 93 to 823 s each on 16 vCPUs (AMD EPYC).", "r²SCAN+rVV10 force constants by finite differences in the DFT code, 2 runs (5 to 13 atoms): 97 to 360 s each on 8 vCPUs (AMD EPYC).", "HSE06-D3(BJ) single point, with a search for lower electronic states (109 atoms): 144 s on 16 vCPUs (AMD EPYC).", "ωB97M-V single point, with a search for lower electronic states (109 atoms): 465 s on 16 vCPUs (AMD EPYC)."]}